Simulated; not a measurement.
{"formula": "HgGa4As4Se", "space_group": "R3m", "property": "point defect", "of": {"defect": "Ga on Hg's site"}, "method": {"name": "HSE06 supercell at one k-point, with the atoms held where r²SCAN+rVV10 left them after a search in PBEsol, and corrected for its size", "program": "VASP 6.6.1, with our DFT code for the band gap and the permittivities, and pydefect 0.10.1 for the correction"}, "notes": ["Charges from +1 to −1 were calculated, in a supercell of 70 atoms whose images lie 10.7 Å apart. There, at one mean-value k-point, away from Γ, VASP relaxed eleven defect structures with PBEsol, and then, with r²SCAN+rVV10, the best at each charge that the defect held. A relaxation stops, often at its first step in the second functional, once it is predicted to gain under 4 meV more in the first or 8 meV in the second, and that gain is counted. One that runs out of steps may have up to 50 meV left. The size correction (after Kumagai and Oba) uses a static permittivity of 14.7 to 15.8 by axis.", "Only the nearest neighbours are listed, so longer bonds may be left out.", "A shallow level's depth isn't the hybrid's own, since the model takes its mass and permittivity from the study in r²SCAN.", "The remaining notes are on the crystal's structure and ground state.", "Without spin–orbit coupling, a narrow gap in r²SCAN+rVV10 of a compound of Sb, Te, Hg or Tl can be too wide as well as too narrow.", "With spin–orbit coupling a gap in r²SCAN+rVV10 is usually too narrow, so it needn't be nearer the real one than the gap without."], "caution": "Some of these results are doubtful; see the notes after them.", "values": {"host_band_gap_eV": 0.98, "stable_charges": [1, 0], "transition_levels": [{"charges": "+1/0", "above_valence_band_eV": 0.98, "below_conduction_band_eV": 0.0, "kind": "shallow donor"}]}, "structure": {"cell": {"a": 4.026, "c": 50.365}, "sites": [["Hg", "3a", 0, 0, 0], ["Ga", "3a", 0, 0, 0.1949], ["Ga", "3a", 0, 0, 0.3992], ["Ga", "3a", 0, 0, 0.5925], ["Ga", "3a", 0, 0, 0.7971], ["As", "3a", 0, 0, 0.0503], ["As", "3a", 0, 0, 0.2436], ["As", "3a", 0, 0, 0.4479], ["As", "3a", 0, 0, 0.8457], ["Se", "3a", 0, 0, 0.6402]], "relaxed_in": "r²SCAN+rVV10", "starting_structure": "a calculated one, made by putting other elements into a structure from the Materials Project or the Crystallography Open Database and relaxing it with the learned potential PET-OMat"}, "ground_state": {"method": "r²SCAN+rVV10", "program": "our DFT code", "energy_above_hull_meV_per_atom": 17, "magnetic_order": "none"}, "notes_on_the_results": {"notes": ["VASP then ran HSE06 on two of the defect's structures and on the perfect cell, with the atoms held. Those are the states that were stable in r²SCAN or might become so, and the hybrid hasn't tested any other charge. The valence-band top is the perfect cell's highest level, moved by r²SCAN's step from its k-point to the true top, and the gap of 1.0 eV is HSE06's by our DFT code. These values leave out spin–orbit coupling, which narrows the ground state's gap by 0.11 eV.", "As the Fermi level rises through the gap, the defect's charge goes from +1 to 0. (+1/0) is shallow: no deeper state of its electron was found, and a hydrogen-like model with a calculated band mass of 0.067 free-electron masses binds it by under 0.01 eV. No negative state was found to be stable in the gap.", "Counting from the valence-band top, the study from r²SCAN+rVV10's energies, in the same gap, has (+1/0) shallow, under 0.01 eV from the conduction-band bottom by a hydrogen-like model.", "At a charge of +1, it has 3 Se at 2.42 Å and 1 As at 2.53 Å, where Hg had 1 As at 2.53 Å and 3 Se at 2.68 Å, and lies 0.3 Å off the site.", "In HSE06 some of the charge is in a band at a charge of 0, so that state is left out.", "At a charge of −1 the extra electrons spread widely from each of the search's usual starting structures that settled in PBEsol, whose conduction band lies too low. So four distorted starting structures were relaxed again at a k-point where that band lies 0.50 eV higher. The lowest structure that kept those electrons localised was relaxed in r²SCAN+rVV10 at the usual k-point, and kept them there too.", "These further numbers aren't settled. A state at a charge of 0 isn't counted, since some of the charge is in a band. If it is counted, then by HSE06's own states, at +1 and 0, (+1/0) lies 0.63 eV inside the conduction band. The energy of so spread an electron depends on the cell. At its one k-point, the perfect crystal's lowest empty level lies 0.88 eV above the conduction-band bottom, and the electron gains up to 0.08 eV by exchange with itself."], "on_the_method": {"known_error": "This sort of defect wasn't checked systematically, but donors' levels deeper than 0.1 eV were 0.3 eV from measured ones on average, and anion vacancies' 0.5 eV."}}, "run_times": {"this_property": ["Our DFT code, r²SCAN single point, 2 runs (10 atoms): 11 s (49 k-points) and 15 s (196 k-points) on 4 vCPUs (AMD EPYC).", "Our DFT code, r²SCAN single point with band energies (10 atoms, 121 k-points, bands at 88 k-points): 20 s on 16 vCPUs (AMD EPYC).", "Our DFT code, r²SCAN single point with band energies (10 atoms, 121 k-points, bands at 3 k-points): 15 s on 4 vCPUs (AMD EPYC).", "Our DFT code, HSE06 single point (10 atoms, 100 k-points): 1.9 min on 16 vCPUs (AMD EPYC).", "Our DFT code, r²SCAN single point with band energies (10 atoms, 100 k-points, bands at 4 k-points): 12 s on 4 vCPUs (AMD EPYC).", "Our DFT code, r²SCAN DFPT Γ-point phonons, permittivity and Born charges with their ground state (10 atoms, 196 k-points, further k-points of its own for the field's response): 3.1 min on 16 vCPUs (AMD EPYC).", "pydefect, finite-size charge corrections, 12 runs: 2 to 3 s each on 4 vCPUs (AMD EPYC), summing to 30 s.", "Its runs, timed or not, include those on the perfect crystal, and the semilocal search for the defect's structures."]}}